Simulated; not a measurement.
{"formula": "Cu2CdSnSe4", "space_group": "I-42m", "property": "surface energy and work function", "of": {"face": "(1 1 0)", "terminations": ["Cu2Se2, with CdSnSe2 at 2.07 Å beneath it as cut", "CdSnSe2, with Cu2Se2 at 2.07 Å beneath it as cut"]}, "method": {"name": "r²SCAN on a slab", "program": "dft", "known_error": "In our r²SCAN tests, work functions were 0.2 eV too low on average and up to 0.7 (37 faces of 16 crystals), and five elements' mean surface energies within 21% of measurement; compounds' are untested."}, "notes": ["The surface stress is rough: in our test on one face of a metal, it went from 0.8 to 1.9 N/m with the mesh and the thickness.", "The cut breaks 4.2 Cu–Se (2.42 Å), 2.1 Cd–Se (2.66 Å) and 2.1 Sn–Se (2.58 Å) bonds per nm², for the two new faces together.", "The slab's two sides differ, so its energy and stress are their means, and any pair of numbers is in the order of the terminations.", "The slab is bare and stoichiometric. A learned potential (PET-OMat) chose its cut and starting positions, from which r²SCAN relaxed it, with its middle held. A reconstruction may have been missed, and no other thickness was tried.", "The values leave out spin–orbit coupling.", "The remaining notes are on the crystal's structure and ground state.", "r²SCAN puts Cu's and Ag's filled d levels too high, so such a compound's gap is typically 0.6 to 1.1 eV too narrow, and can close."], "structure": {"cell": {"a": 5.853, "c": 11.466}, "sites": [["Cu", "4d", 0, 0.5, 0.25], ["Cd", "2a", 0, 0, 0], ["Sn", "2b", 0, 0, 0.5], ["Se", "8i", 0.2441, 0.2441, 0.3595]], "relaxed_in": "r²SCAN", "starting_structure": "a measured one from the Crystallography Open Database", "slab": {"atoms": 24, "thickness_A": 12.4, "surface_cell": {"a": 7.07, "b": 7.07, "gamma": 108.3}}}, "values": {"mean_surface_energy_J_per_m2": 0.44, "work_function_eV": [5.52, 5.19], "mean_tensile_surface_stress_averaged_over_directions_N_per_m": 0.5, "outer_atoms_move_out_from_slab_middle_A": [{"Se": {"least": 0.04, "greatest": 0.2}, "Cu": -0.54}, {"Cd": -0.48, "Se": 0.04, "Sn": 0.28}]}, "ground_state": {"method": "r²SCAN", "program": "dft", "energy_above_hull_meV_per_atom": 7, "magnetic_order": "none"}, "run_times": {"this_property": ["The learned potential PET-OMat, screening and relaxations of candidate slabs, 3 runs (at most 112 atoms): from 26 s (1 face) to 2.8 min (13 faces) on 16 vCPUs, summing to 4.1 min.", "r²SCAN relaxation in a fixed cell, 3 runs (cell with vacuum): from 2.8 min (24 atoms, 49 k-points, 4 steps) to 55 min (48 atoms, 21 k-points, 6 steps) on 16 vCPUs (AMD EPYC), summing to 61 min.", "r²SCAN single point, 4 runs: from 55 s (24 atoms, 64 k-points, cell with vacuum) to 8.7 min (48 atoms, 50 k-points, cell with vacuum) on 16 vCPUs (AMD EPYC), summing to 13 min.", "r²SCAN single point, 2 runs (8 atoms): 1.9 min (1,024 k-points) and 3.3 min (1,200 k-points) on 4 vCPUs (Intel Xeon).", "r²SCAN single point with band energies, 2 runs (cell with vacuum): 2.5 min (24 atoms, 100 k-points, bands at 28 k-points) and 22 min (48 atoms, 50 k-points, bands at 18 k-points) on 16 vCPUs.", "Together these used 28 vCPU-hours.", "These runs were for 3 cuts of its faces together."]}}